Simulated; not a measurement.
{"formula": "Y2Ni3RuGe4", "space_group": "P-4m2", "property": "relaxed structure and formation energy", "method": {"name": "r²SCAN", "program": "dft", "known_error": "On alloys and other crystals with few anions or none in our tests, it missed measured formation enthalpies by 0.05 eV per atom and volumes by 1.5% on average. Its competing phases and elements may have used any of our builds. Put on one zero, their energies agreed within 0.13 meV per atom in nine of ten, but about one magnetic run in fifty ended in another state."}, "notes": ["A learned potential took the relaxation's first steps, and DFT finished it. No distortion of lower symmetry was looked for, except any that an order of spins or orbitals brings, so the crystal may be unstable against one.", "The hull is built from a list of measured and predicted phases of these elements, in the same method. Most of those were relaxed by a learned potential and then loosely by DFT, which in a few left the potential's cell as it was.", "In our tests the cohesive energies of 22 transition metals missed by 0.4 eV per atom on average, and a compound carries its elements' errors in proportion.", "The states at the Fermi level are averaged over about 0.1 eV.", "A label such as Ni1 counts that element's sites, in the structure's order.", "Our list of phases has no other structure of this formula, so none was compared."], "structure": {"cell": {"a": 4.046, "c": 9.831}, "sites": [["Y", "2g", 0, 0.5, 0.258], ["Ni", "1a", 0, 0, 0], ["Ni", "2g", 0, 0.5, 0.6249], ["Ru", "1b", 0.5, 0.5, 0], ["Ge", "1c", 0.5, 0.5, 0.5], ["Ge", "1d", 0, 0, 0.5], ["Ge", "2g", 0, 0.5, 0.8634]], "relaxed_in": "r²SCAN", "before_relaxation": {"source": "a calculated one from the Alexandria database", "space_group": "P-4m2", "cell": {"a": 4.08, "c": 9.921}, "sites": [["Y", "2g", 0, 0.5, 0.2576], ["Ni", "1a", 0, 0, 0], ["Ni", "2g", 0, 0.5, 0.6264], ["Ru", "1b", 0.5, 0.5, 0], ["Ge", "1c", 0.5, 0.5, 0.5], ["Ge", "1d", 0, 0, 0.5], ["Ge", "2g", 0, 0.5, 0.8634]]}}, "values": {"formation_energy_eV_per_atom": -0.715, "energy_above_hull_meV_per_atom": 0, "cohesive_energy_eV_per_atom": 5.12, "band_gap_eV": 0.0, "states_at_fermi_level_per_eV_per_atom": 0.34, "unenhanced_sommerfeld_coefficient_mJ_per_K2_per_mol_of_atoms": 0.81, "density_g_per_cm3": 7.69, "volume_Å3_per_atom": 16.09, "magnetic_order": "none", "dimensions_of_bonding": 3, "is_polar": false, "nearest_neighbours_Å": {"Ni–Ge": 2.34, "Ru–Ge": 2.43, "Y–Ni": 3.08}, "neighbours": {"Y": "6 Ni (4 at 3.08 and 2 at 3.24 Å), 8 Ge (4 at 3.10 and 4 at 3.12 Å) and 2 Ru at 3.24 Å", "Ni1": "4 Ge at 2.43 Å, 4 Ru at 2.86 Å and 4 Y at 3.24 Å", "Ni2": "5 Ge (1 at 2.34 and 4 at 2.37 Å) and 4 Y at 3.08 Å", "Ru": "4 Ge at 2.43 Å, 4 Ni at 2.86 Å and 4 Y at 3.24 Å", "Ge1 and Ge2": "4 Ni at 2.37 Å, 4 Ge at 2.86 Å and 4 Y at 3.12 Å [distorted cuboctahedron]", "Ge3": "3 Ni (1 at 2.34 and 2 at 2.43 Å), 2 Ru at 2.43 Å and 4 Y at 3.10 Å"}, "shortest_distances_of_other_pairs_Å": {"Ni–Ni": 3.77}, "lowest_mixture_of_other_formulas": [{"formula": "YNi2Ge2", "space_group": "I4/mmm", "share_of_atoms": 0.75, "formation_energy_eV_per_atom": -0.717, "structure_is_from": "the Materials Project"}, {"formula": "YRu2Ge2", "space_group": "I4/mmm", "share_of_atoms": 0.25, "formation_energy_eV_per_atom": -0.705, "structure_is_from": "the Materials Project"}], "energy_above_that_mixture_meV_per_atom": -1}, "notes_on_the_results": {"notes": ["The formation energy is relative to hcp Y (ferromagnetic in r²SCAN, unlike the real metal; the moments lower that metal by about 40 meV per Y atom), ferromagnetic fcc Ni, hcp Ru and diamond Ge.", "No lower state came from starting with parallel or opposed spins."]}, "run_times": {"relaxation_and_ground_state": ["The learned potential PET-OMat, first guess at the structure, which DFT may not use (10 atoms): 7 s on 4 vCPUs (AMD EPYC).", "r²SCAN single point, 10 runs: from 9 s (10 atoms, 196 k-points, light settings) to 47 s (20 atoms, 98 k-points, spin-polarised, light settings) on 4 vCPUs (AMD EPYC), summing to 3.6 min.", "r²SCAN single point (20 atoms, 128 k-points, spin-polarised, light settings): 29 s on 16 vCPUs (AMD EPYC).", "r²SCAN relaxation (10 atoms, 256 k-points, 5 steps): 13 s on 16 vCPUs (AMD EPYC).", "r²SCAN single point with band energies (10 atoms, 294 k-points, bands at 148 k-points): 15 s on 16 vCPUs (AMD EPYC).", "Together these used 30 vCPU-minutes."]}}